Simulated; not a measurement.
{"formula": "La3NiRh6Pt2", "space_group": "R-3m", "property": "relaxed structure and formation energy", "method": {"name": "r²SCAN", "program": "dft", "known_error": "On alloys and other crystals with few anions or none in our tests, it missed measured formation enthalpies by 0.05 eV per atom and volumes by 1.5% on average. Its competing phases and elements may have used any of our builds. Put on one zero, their energies agreed within 0.13 meV per atom in nine of ten, but about one magnetic run in fifty ended in another state."}, "notes": ["A learned potential took the relaxation's first steps, and DFT finished it. No distortion of lower symmetry was looked for, except any that an order of spins or orbitals brings, so the crystal may be unstable against one.", "The values with spin–orbit coupling rest on a further run, with no atom moved. All the others leave it out.", "The hull is built from a list of measured and predicted phases of these elements, in the same method. Most of those were relaxed by a learned potential and then loosely by DFT, which in a few left the potential's cell as it was.", "In our tests the cohesive energies of 22 transition metals missed by 0.4 eV per atom on average, and a compound carries its elements' errors in proportion.", "The states at the Fermi level are averaged over about 0.1 eV.", "A label such as La1 counts that element's sites, in the structure's order.", "The formation energy is relative to double hcp La, ferromagnetic fcc Ni, fcc Rh and fcc Pt.", "Our list of phases has no other structure of this formula, so none was compared."], "values": {"formation_energy_eV_per_atom": -0.642, "energy_above_hull_meV_per_atom": 44, "cohesive_energy_eV_per_atom": 5.68, "band_gap_eV": 0.0, "states_at_fermi_level_per_eV_per_atom": 0.53, "unenhanced_sommerfeld_coefficient_mJ_per_K2_per_mol_of_atoms": 1.24, "density_g_per_cm3": 11.41, "volume_Å3_per_atom": 17.99, "magnetic_order": "none", "formation_energy_with_spin_orbit_eV_per_atom": -0.635, "band_gap_with_spin_orbit_eV": 0.0, "states_at_fermi_level_with_spin_orbit_per_eV_per_atom": 0.55, "dimensions_of_bonding": 3, "is_polar": false, "nearest_neighbours_Å": {"Ni–Rh": 2.63, "Rh–Pt": 2.67, "La–Rh": 3.04, "La–Pt": 3.1}, "neighbours": {"La1": "6 Pt at 3.10 Å, 12 Rh at 3.46 Å and 2 La at 3.60 Å", "La2": "9 Rh (6 at 3.04 and 3 at 3.24 Å), 3 Ni at 3.18 Å and 4 La (3 at 3.42 and 1 at 3.60 Å)", "Ni": "6 Rh at 2.63 Å and 6 La at 3.18 Å [icosahedron]", "Rh": "1 Ni at 2.63 Å, 2 Pt at 2.67 and 2.70 Å, 4 Rh (2 at 2.68 and 2 at 2.70 Å) and 5 La (2 at 3.04, 1 at 3.24 and 2 at 3.46 Å) [icosahedron]", "Pt": "6 Rh (3 at 2.67 and 3 at 2.70 Å), 3 La at 3.10 Å and 3 Pt at 3.10 Å"}, "lowest_mixture_of_other_formulas": [{"formula": "LaRh2Pt", "space_group": "R-3m", "share_of_atoms": 0.417, "formation_energy_eV_per_atom": -0.751, "structure_is_from": "OQMD"}, {"formula": "La3Rh8Pt", "space_group": "R-3m", "share_of_atoms": 0.25, "formation_energy_eV_per_atom": -0.628, "structure_is_from": "OQMD"}, {"formula": "La2Rh3Pt", "space_group": "R-3m", "share_of_atoms": 0.25, "formation_energy_eV_per_atom": -0.866, "structure_is_from": "Alexandria"}, {"formula": "Ni", "share_of_atoms": 0.083}], "energy_above_that_mixture_meV_per_atom": 44}, "structure": {"cell": {"a": 5.372, "c": 25.909}, "sites": [["La", "3a", 0, 0, 0], ["La", "6c", 0, 0, 0.139], ["Ni", "3b", 0, 0, 0.5], ["Rh", "18h", 0.1661, 0.8339, 0.4178], ["Pt", "6c", 0, 0, 0.3324]], "relaxed_in": "r²SCAN", "before_relaxation": {"source": "a calculated one from the Open Quantum Materials Database", "space_group": "R-3m", "cell": {"a": 5.406, "c": 26.132}, "sites": [["La", "3a", 0, 0, 0], ["La", "6c", 0, 0, 0.1387], ["Ni", "3b", 0, 0, 0.5], ["Rh", "18h", 0.1663, 0.8337, 0.4179], ["Pt", "6c", 0, 0, 0.3326]]}}, "notes_on_the_results": {"notes": ["No lower state came from starting with parallel or opposed spins."]}, "run_times": {"relaxation_and_ground_state": ["The learned potential PET-OMat, first guess at the structure, which DFT may not use (12 atoms): 7 s on 4 vCPUs (Intel Xeon).", "r²SCAN single point, 7 runs (12 atoms): from 14 s (196 k-points, light settings) to 35 s (196 k-points, spin-polarised, light settings) on 4 vCPUs (Intel Xeon), summing to 3.0 min.", "r²SCAN single point, 3 runs (24 atoms, spin-polarised, light settings): from 33 s (98 k-points) to 81 s (100 k-points) on 16 vCPUs (Intel Xeon), summing to 2.7 min.", "r²SCAN relaxation (12 atoms, 196 k-points, 4 steps): 8 s on 16 vCPUs (Intel Xeon).", "r²SCAN single point with band energies (12 atoms, 242 k-points, bands at 150 k-points): 26 s on 16 vCPUs (Intel Xeon).", "r²SCAN single point with density of states (12 atoms, 108 k-points, 864-point k-mesh for the density of states): 28 s on 16 vCPUs (Intel Xeon).", "r²SCAN+SOC single point with density of states (12 atoms, 108 k-points, 864-point k-mesh for the density of states): 57 s on 16 vCPUs (Intel Xeon).", "Together these used 87 vCPU-minutes."]}}